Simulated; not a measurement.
{"formula": "MgV4O9", "space_group": "P4/n", "property": "phonon spectrum", "method": {"name": "harmonic phonons by finite displacements in r²SCAN+U", "program": "The DFT code for the forces and phonopy 4.13 for the interpolation, with our own scripts for the force constants and sums", "known_error": "In our tests of r²SCAN on magnetic insulators, mostly with a U, the highest optical frequency at Γ, without any longitudinal shift, was typically 1% from the measured one and at worst 35% (17 crystals), and the entropy, which lacks the spins' part, up to 22% too low (4)."}, "notes": ["The force constants are from frozen waves at 7 distinct wavevectors, on a superlattice that is at least 18 Å across.", "The LO–TO splitting is from Born charges and ε∞ found by perturbation theory with PBEsol+U, on the crystal as relaxed in PBEsol+U, with a U of 2.4 eV on V, so the longitudinal modes and the highest frequency are less sure than the rest.", "The optical frequencies at Γ are without the shift of the longitudinal modes.", "The sums over the modes are given whether or not the crystal survives to each temperature, and leave out anharmonicity, thermal expansion and the spins' part.", "An instability between the calculated wavevectors could be missed, as could a weak one to a uniform strain.", "The Debye temperature is that of a Debye spectrum with the same mean frequency, and can lie far from the usual one, which rests on the sound waves.", "The dispersion's lines are in the reciprocal axes of the conventional cell, and run from Γ up to the wave that doubles the primitive cell. A point with * is interpolated, which is least sure for the lowest branches, and can make a real mode imaginary. At ζ = 0 the longitudinal modes have their shift for that direction.", "The remaining notes are on the crystal's structure and ground state.", "r²SCAN+U can choose the wrong magnetic order, or give one to a crystal that really has none.", "A U can give moments to a compound with one d electron that really has none, as it does the metal SrVO₃, and VO₂, whose ions really pair."], "structure": {"origin_choice": 2, "cell": {"a": 8.165, "c": 4.821}, "sites": [["Mg", "2c", 0.25, 0.25, 0.317], ["V", "8g", 0.0338, 0.6584, 0.1401], ["O", "2a", 0.25, 0.75, 0], ["O", "8g", 0.0138, 0.3164, 0.5376], ["O", "8g", 0.0472, 0.1455, 0.0426]], "relaxed_in": "r²SCAN+U (U = 1 eV on V)", "starting_structure": "a calculated one from the Alexandria database"}, "values": {"has_imaginary_modes": false, "highest_frequency_cm-1": 1068, "optical_frequencies_at_gamma_cm-1": [64, 108, 123, 132, 132, 140, 141, 141, 166, 166, 168, 179, 179, 185, 185, 189, 201, 201, 202, 203, 217, 221, 245, 253, 253, 259, 259, 262, 265, 265, 266, 277, 277, 297, 308, 319, 333, 336, 336, 338, 338, 345, 349, 368, 385, 390, 444, 444, 451, 458, 458, 466, 480, 480, 482, 486, 496, 496, 523, 542, 548, 548, 561, 570, 570, 608, 652, 675, 675, 699, 713, 713, 727, 952, 962, 965, 965, 977, 977, 986, 1015], "highest_longitudinal_frequency_at_gamma_cm-1": 1066, "frequencies_at_zone_boundary_cm-1": {"X": [50, 50, 74, 74, 111, 111, 133, 133, 146, 146, 161, 161, 165, 165, 174, 174, 192, 192, 196, 196, 206, 206, 221, 221, 226, 226, 250, 250, 258, 258, 265, 265, 267, 267, 274, 274, 287, 287, 324, 324, 328, 328, 338, 338, 360, 360, 374, 374, 407, 407, 452, 452, 458, 458, 468, 468, 478, 478, 506, 506, 523, 523, 544, 544, 569, 569, 589, 589, 648, 648, 687, 687, 709, 709, 737, 737, 954, 954, 971, 971, 975, 975, 1003, 1003], "Z": [61, 61, 89, 106, 129, 129, 135, 135, 135, 145, 148, 148, 159, 171, 172, 172, 177, 180, 180, 185, 192, 204, 215, 215, 230, 232, 233, 233, 235, 253, 254, 254, 257, 274, 278, 290, 290, 320, 324, 335, 335, 337, 337, 349, 357, 372, 374, 398, 399, 437, 437, 449, 451, 451, 459, 478, 478, 481, 486, 496, 496, 521, 541, 548, 548, 564, 566, 566, 608, 648, 665, 665, 666, 666, 678, 687, 971, 982, 989, 989, 998, 998, 1033, 1068], "M": [72, 72, 90, 90, 103, 103, 115, 115, 149, 149, 157, 157, 175, 175, 191, 191, 198, 198, 202, 202, 206, 206, 215, 215, 226, 226, 234, 234, 249, 249, 264, 264, 279, 279, 285, 285, 301, 301, 305, 305, 323, 323, 328, 328, 354, 354, 379, 379, 422, 422, 425, 425, 443, 443, 484, 484, 492, 492, 518, 518, 519, 519, 536, 536, 567, 567, 593, 593, 664, 664, 671, 671, 715, 715, 728, 728, 955, 955, 962, 962, 988, 988, 998, 998], "R": [94, 94, 106, 106, 119, 119, 135, 135, 148, 148, 160, 160, 163, 163, 168, 168, 175, 175, 184, 184, 200, 200, 217, 217, 219, 219, 223, 223, 244, 244, 252, 252, 266, 266, 283, 283, 290, 290, 326, 326, 343, 343, 353, 353, 364, 364, 374, 374, 406, 406, 444, 444, 454, 454, 463, 463, 477, 477, 500, 500, 521, 521, 542, 542, 565, 565, 589, 589, 614, 614, 653, 653, 670, 670, 687, 687, 972, 972, 993, 993, 1006, 1006, 1040, 1040], "A": [104, 104, 104, 104, 131, 131, 145, 145, 146, 146, 153, 153, 164, 164, 173, 173, 176, 176, 194, 194, 202, 202, 212, 212, 218, 218, 228, 228, 229, 229, 244, 244, 252, 252, 284, 284, 313, 313, 318, 318, 343, 343, 349, 349, 355, 355, 376, 376, 409, 409, 422, 422, 447, 447, 476, 476, 485, 485, 518, 518, 519, 519, 532, 532, 568, 568, 592, 592, 632, 632, 637, 637, 667, 667, 688, 688, 971, 971, 994, 994, 1019, 1019, 1026, 1026]}, "dispersion_cm-1": {"(ζ, 0, 0)": {"ζ = 0": [0, 0, 0, 64, 108, 123, 132, 133, 140, 141, 141, 166, 168, 171, 179, 179, 185, 189, 201, 201, 202, 203, 215, 217, 221, 245, 253, 254, 259, 259, 262, 265, 265, 266, 277, 277, 297, 308, 319, 333, 336, 338, 338, 339, 345, 349, 368, 385, 390, 444, 444, 451, 458, 458, 466, 480, 480, 482, 486, 496, 502, 523, 542, 548, 561, 570, 570, 608, 651, 652, 675, 699, 713, 713, 727, 731, 952, 962, 965, 972, 977, 977, 986, 1015], "ζ = 1/4*": [28, 28, 70, 78, 98, 109, 131, 135, 138, 146, 150, 168, 168, 174, 178, 180, 181, 188, 198, 198, 202, 208, 218, 218, 221, 241, 247, 249, 257, 258, 263, 266, 267, 268, 277, 291, 293, 298, 304, 328, 330, 335, 335, 346, 354, 357, 365, 386, 391, 431, 447, 451, 456, 459, 467, 470, 479, 488, 490, 507, 512, 518, 543, 557, 557, 567, 579, 601, 649, 652, 676, 701, 702, 713, 733, 734, 952, 959, 967, 973, 975, 977, 991, 1012], "ζ = 1/2": [50, 50, 74, 74, 111, 111, 133, 133, 146, 146, 161, 161, 165, 165, 174, 174, 192, 192, 196, 196, 206, 206, 221, 221, 226, 226, 250, 250, 258, 258, 265, 265, 267, 267, 274, 274, 287, 287, 324, 324, 328, 328, 338, 338, 360, 360, 374, 374, 407, 407, 452, 452, 458, 458, 468, 468, 478, 478, 506, 506, 523, 523, 544, 544, 569, 569, 589, 589, 648, 648, 687, 687, 709, 709, 737, 737, 954, 954, 971, 971, 975, 975, 1003, 1003]}, "(ζ, ζ, 0)": {"ζ = 0": [0, 0, 0, 64, 108, 123, 132, 133, 140, 141, 141, 166, 168, 171, 179, 179, 185, 189, 201, 201, 202, 203, 215, 217, 221, 245, 253, 254, 259, 259, 262, 265, 265, 266, 277, 277, 297, 308, 319, 333, 336, 338, 338, 339, 345, 349, 368, 385, 390, 444, 444, 451, 458, 458, 466, 480, 480, 482, 486, 496, 502, 523, 542, 548, 561, 570, 570, 608, 651, 652, 675, 699, 713, 713, 727, 731, 952, 962, 965, 972, 977, 977, 986, 1015], "ζ = 1/4*": [40, 58, 69, 94, 104, 110, 113, 127, 139, 147, 157, 164, 170, 178, 182, 185, 190, 190, 192, 196, 205, 207, 220, 220, 222, 231, 243, 244, 248, 257, 264, 267, 269, 275, 283, 292, 294, 300, 301, 313, 330, 332, 334, 343, 349, 362, 372, 383, 395, 430, 439, 444, 452, 456, 464, 475, 488, 492, 503, 510, 512, 515, 542, 552, 564, 565, 587, 595, 649, 661, 671, 695, 706, 712, 733, 734, 953, 957, 964, 970, 978, 983, 993, 1009], "ζ = 1/2": [72, 72, 90, 90, 103, 103, 115, 115, 149, 149, 157, 157, 175, 175, 191, 191, 198, 198, 202, 202, 206, 206, 215, 215, 226, 226, 234, 234, 249, 249, 264, 264, 279, 279, 285, 285, 301, 301, 305, 305, 323, 323, 328, 328, 354, 354, 379, 379, 422, 422, 425, 425, 443, 443, 484, 484, 492, 492, 518, 518, 519, 519, 536, 536, 567, 567, 593, 593, 664, 664, 671, 671, 715, 715, 728, 728, 955, 955, 962, 962, 988, 988, 998, 998]}, "(0, 0, ζ)": {"ζ = 0": [0, 0, 0, 64, 108, 123, 132, 132, 140, 141, 141, 166, 166, 168, 179, 179, 185, 185, 189, 201, 201, 203, 217, 221, 222, 253, 253, 255, 259, 259, 262, 265, 266, 277, 277, 286, 297, 311, 319, 333, 336, 336, 338, 338, 345, 349, 368, 385, 390, 444, 444, 451, 458, 458, 466, 480, 480, 482, 486, 496, 496, 542, 548, 548, 556, 561, 570, 570, 608, 653, 675, 675, 699, 713, 713, 727, 952, 962, 965, 965, 977, 977, 1015, 1066], "ζ = 1/4*": [39, 39, 76, 87, 109, 128, 128, 141, 141, 148, 153, 154, 157, 157, 172, 172, 176, 182, 182, 201, 205, 208, 208, 217, 227, 243, 243, 246, 247, 262, 262, 266, 268, 272, 276, 284, 284, 319, 323, 330, 330, 339, 339, 342, 351, 364, 373, 389, 393, 440, 440, 448, 454, 454, 464, 479, 479, 480, 487, 496, 496, 540, 544, 549, 549, 562, 569, 569, 609, 650, 667, 667, 687, 687, 690, 702, 963, 973, 980, 980, 987, 987, 1024, 1068], "ζ = 1/2": [61, 61, 89, 106, 129, 129, 135, 135, 135, 145, 148, 148, 159, 171, 172, 172, 177, 180, 180, 185, 192, 204, 215, 215, 230, 232, 233, 233, 235, 253, 254, 254, 257, 274, 278, 290, 290, 320, 324, 335, 335, 337, 337, 349, 357, 372, 374, 398, 399, 437, 437, 449, 451, 451, 459, 478, 478, 481, 486, 496, 496, 521, 541, 548, 548, 564, 566, 566, 608, 648, 665, 665, 666, 666, 678, 687, 971, 982, 989, 989, 998, 998, 1033, 1068]}}, "density_of_states": {"bin_width_cm-1": 100, "percent_of_modes": [4, 20, 20, 14, 12, 11, 8, 2, 0, 7, 3]}, "mean_frequency_cm-1": 405, "mean_frequency_by_element_cm-1": {"Mg": 193, "V": 362, "O": 448}, "debye_temperature_of_the_mean_frequency_K": 778, "widest_gap_cm-1": 213, "branch_groups": [{"branches": 76, "range_cm-1": [0, 739], "kinetic_energy_percent": {"O": 63, "V": 29}}, {"branches": 8, "range_cm-1": [952, 1068], "kinetic_energy_percent": {"O": 75, "V": 25}}], "zero_point_energy_meV_per_atom": 75.4, "vibrational_free_energy_meV_per_atom": {"50 K": 75, "100 K": 74, "200 K": 66, "298 K": 52, "600 K": -28, "1000 K": -187}, "vibrational_entropy_J_per_K_mol_atoms": {"50 K": 0.9, "100 K": 3.9, "200 K": 11.2, "298 K": 17.6, "600 K": 32.1, "1000 K": 44.0}, "isochoric_heat_capacity_J_per_K_mol_atoms": {"50 K": 2.2, "100 K": 7.1, "200 K": 14.2, "298 K": 18.1, "600 K": 22.6, "1000 K": 24.0}, "isochoric_specific_heat_at_298_K_J_per_g_K": 0.68, "mean_on_site_force_constant_N_per_m": {"Mg": 62, "V": 570, "O": 252}, "rms_displacement_along_one_axis_at_298_K_Å": {"Mg": 0.108, "V": 0.071, "O": 0.097}, "rms_displacement_along_one_axis_at_0_K_Å": {"Mg": 0.063, "V": 0.038, "O": 0.06}, "rms_displacement_by_axis_at_298_K_Å": {"Mg": {"c": 0.098, "perpendicular to c": 0.113}, "V": {"c": 0.079, "perpendicular to c": 0.066}, "O": {"c": 0.092, "perpendicular to c": 0.1}}}, "ground_state": {"method": "r²SCAN+U", "program": "dft", "energy_above_hull_meV_per_atom": 57, "magnetic_order": "antiferromagnetic"}, "notes_on_the_results": {"notes": ["The zone's boundary is listed only where a wave doubles the cell. The softest mode there has 48% of its kinetic energy on V and 47% on O. O moves furthest.", "The forces are those of its calculated antiferromagnetic order at 0 K."]}, "run_times": {"this_property": ["r²SCAN+U single point, 140 runs (spin-polarised): from 21 s (28 atoms, 64 k-points) to 7.0 min (112 atoms, 16 k-points) on 16 vCPUs, summing to 4.5 h.", "PBEsol+U single point, 3 runs (28 atoms, spin-polarised): from 40 s (45 k-points) to 62 s (128 k-points) on 4 vCPUs (Intel Xeon), summing to 2.5 min.", "PBEsol+U search for the lowest filling of the orbitals (28 atoms, 8 k-points, spin-polarised, light settings): 12 s on 4 vCPUs (Intel Xeon 6975P-C).", "PBEsol+U relaxation (28 atoms, 45 k-points, spin-polarised, 5 steps): 42 s on 4 vCPUs (Intel Xeon 6975P-C).", "PBEsol+U single point with band energies, 3 runs (28 atoms, 128 k-points, spin-polarised): from 53 s (bands at 6 k-points) to 2.0 min (bands at 10 k-points) on 4 vCPUs, summing to 4.7 min.", "PBEsol+U DFPT permittivity and Born charges with their ground state (28 atoms, 48 k-points, further k-points of its own for the field's response, spin-polarised): 48 s on 16 vCPUs (AMD EPYC).", "phonopy, phonon spectrum and thermal properties from given force constants (28 atoms): 10 s on 4 vCPUs (Intel Xeon).", "phonopy, phonon density of states from given force constants (28 atoms): 2 s on 4 vCPUs (Intel Xeon).", "phonopy, phonon dispersion from given force constants (28 atoms): 2 s on 4 vCPUs (Intel Xeon).", "Together these used 73 vCPU-hours."]}}